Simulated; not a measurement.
{"formula": "BaSr2MgSi2O8", "space_group": "P-3m1", "property": "band gap under pressure", "method": {"name": "r²SCAN, from cells of slightly less and more volume with the shape and atoms relaxed, at 0 K", "program": "dft", "known_error": "In our tests of r²SCAN on nine mostly stiff crystals without moments, the gap's dE/d ln V was on average 1.0 eV from the measured one and its dE/dP 7 meV per GPa, though a soft crystal's error per GPa can be many times that."}, "notes": ["The remaining notes are on the crystal's structure and ground state.", "The gap in r²SCAN is typically 20 to 30% too narrow, by our tests."], "structure": {"cell": {"a": 5.495, "c": 7.02}, "sites": [["Ba", "1a", 0, 0, 0], ["Sr", "2d", "1/3", "2/3", 0.338], ["Mg", "1b", 0, 0, 0.5], ["Si", "2d", "1/3", "2/3", 0.7706], ["O", "2d", "1/3", "2/3", 0.9987], ["O", "6i", 0.175, 0.825, 0.6773]], "relaxed_in": "r²SCAN", "starting_structure": "a calculated one from the Materials Project"}, "values": {"gap_slope_with_pressure_meV_per_GPa": 62.7, "gap_slope_with_log_volume_eV": -6.89, "least_direct_gap_slope_with_log_volume_eV": -6.13, "hydrostatic_bulk_modulus_GPa": 110}, "ground_state": {"method": "r²SCAN", "program": "dft", "energy_above_hull_meV_per_atom": 0, "band_gap_eV": 5.76, "magnetic_order": "none"}, "notes_on_the_results": {"notes": ["With 2% less and more volume (steps of 0.02 in ln V), and the shape and atoms relaxed, the pressure changes by +2.30 and −2.10 GPa, which is a bulk modulus of 110 GPa. Each 1% of volume changes a by 0.36% and c by 0.29%.", "The r²SCAN gap changes by +136 meV when squeezed and by −139 meV when stretched, so dE/d ln V is −6.89 eV and dE/dP is 62.7 meV per GPa.", "The least direct gap changes by +121 meV when squeezed and by −124 meV when stretched, so its dE/d ln V is −6.13 eV and its dE/dP is 55.8 meV per GPa."]}, "run_times": {"this_property": ["r²SCAN relaxation in a fixed cell, 4 runs (14 atoms, 288 k-points): from 8 s to 25 s (both of those: 3 steps) on 16 vCPUs, summing to 64 s.", "r²SCAN relaxation in a fixed cell (14 atoms, 288 k-points, 6 steps): 98 s on 4 vCPUs (Intel Xeon 6975P-C).", "r²SCAN single point with band energies, 3 runs (14 atoms): from 5 s (72 k-points, bands at 30 k-points) to 8 s (4×4×4 k-mesh, bands at 30 k-points) on 4 vCPUs (AMD EPYC), summing to 21 s.", "Together these used 25 vCPU-minutes."]}}